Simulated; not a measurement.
{"series": "The Y adatom on YSi (CrB type)", "what_changes": "the face", "about": "These values are gathered from the members' own records, and the series may have further members that aren't given here. A pair of members is compared in the methods that have both. The methods disagree on it if two put it in opposite orders, each by more than any stated margin, and it's otherwise too close to tell if one is within that margin. Signs are counted likewise. A percentage is null where the mean size is within the margin. Agreement between methods doesn't show that they're right.", "quantities": [{"quantity": "its migration barrier in the easiest direction, in eV", "methods_and_checks": ["Plane-wave DFT, on the structures of each member's meta-GGA, which began from a learned potential's search. PBEsol and RPBE are single points. A migration barrier is the highest saddle of the lowest route found on which the defect advances without end, over the lowest form that has the same atoms, which needn't lie on that route. The faces are bare and relaxed, and are ideal cuts unless a note says otherwise. A plane's energy here is the mean of an ideal cut's two sides, so a single face of another plane can be lower. This method missed its lab check. The main method differed from 11 measured barriers of a metal's own adatom, on faces of Al, Cu, Ir, Rh and W, by 22% on average (9 too high), and gave no value for 1 more. Our limit for passing is 20%. Vacancies, formation energies and compounds' faces are unchecked."], "members": [{"member": "(001)"}, {"member": "(010)", "note": "Its cell has 64 sites. The search found other magnetic states, lower by up to 0.23 eV in r²SCAN and 0.09 eV in RPBE. Their energies are used, but their structures weren't relaxed again. r²SCAN tends to overstate metals' magnetism. In r²SCAN the Si adatom on (010) forms for under 0.15 eV, so in equilibrium this face wouldn't stay as it was cut.", "r²SCAN": 0.57, "PBEsol": 0.55, "RPBE": 0.56}, {"member": "(110)"}]}, {"quantity": "its activation energy in the easiest direction, with its effective formation from the bulk at the exact composition, in eV", "methods_and_checks": ["Plane-wave DFT, on the structures of each member's meta-GGA, which began from a learned potential's search. PBEsol and RPBE are single points. A migration barrier is the highest saddle of the lowest route found on which the defect advances without end, over the lowest form that has the same atoms, which needn't lie on that route. The faces are bare and relaxed, and are ideal cuts unless a note says otherwise. A plane's energy here is the mean of an ideal cut's two sides, so a single face of another plane can be lower. This method missed its lab check. The main method differed from 11 measured barriers of a metal's own adatom, on faces of Al, Cu, Ir, Rh and W, by 22% on average (9 too high), and gave no value for 1 more. Our limit for passing is 20%. Vacancies, formation energies and compounds' faces are unchecked."], "members": [{"member": "(001)"}, {"member": "(010)", "note": "Its cell has 64 sites. The search found other magnetic states, lower by up to 0.23 eV in r²SCAN and 0.09 eV in RPBE. Their energies are used, but their structures weren't relaxed again. r²SCAN tends to overstate metals' magnetism. In r²SCAN the Si adatom on (010) forms for under 0.15 eV, so in equilibrium this face wouldn't stay as it was cut.", "r²SCAN": 3.0, "PBEsol": 3.18, "RPBE": 2.89}]}]}